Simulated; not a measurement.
{"formula": "La4Ag3Ga2", "space_group": "P-3m1", "property": "optical response and colour of a metal", "method": {"name": "r²SCAN", "program": "dft", "known_error": "In our tests on 21 metals, its reflectance near 633 nm missed the measured one by 4 percentage points in the median, but by 19 to 28 in copper, TiN and AuAl₂, and in an earlier test by 38 in VN."}, "notes": ["The spectrum is that of independent particles, without local fields or spin–orbit coupling. The free electrons' damping isn't calculated, but taken as 0.1 eV. The transitions between bands are smeared by 0.1 eV, and their lifetimes, which would smooth peaks and dips, are left out.", "A reflectance is a flat surface's at normal incidence, and the colour is that of its mirror reflection in daylight. They and ε are means over polarisations. The film is free-standing and has that mean ε, and the sunlight is AM1.5G. The sphere is far smaller than the wavelength, and a value for a range is a mean over photon energy.", "r²SCAN puts the filled d bands of Ag too high, so any transitions from them begin too low, in a true metal by some tenths of an eV. r²SCAN misplaces the f levels of La, so the transitions from or to them are unreliable.", "The lowest plasmon is taken as the first energy at which ε₁ rises through zero with an ε₂ under 2, or under 5 if that zero is sharp. The strongest peak of energy loss can lie far higher. Over 8 eV ε₁ often grazes zero, so the plasmon can be many eV wide, and another zero could have counted. Its energy hasn't been tested against measurement."], "values": {"unscreened_plasma_energy_of_free_electrons_eV": 2.65, "least_unscreened_plasma_energy_over_polarisations_eV": 2.44, "polarisation_of_plasmon_and_onset": "across c", "lowest_plasmon_eV": 11.35, "interband_onset_eV": null, "reflectance_percent": {"450 nm": 53, "550 nm": 62, "633 nm": 64, "650 nm": 64}, "permittivity_at_633_nm": {"ε1": -9.2, "ε2": 23}, "interband_ε2": {"0.5 eV": 77, "0.75 eV": 53, "1 eV": 34, "1.25 eV": 31, "1.5 eV": 25, "2 eV": 21, "3 eV": 9.2, "5 eV": 5.2}, "plasmonic_quality_−ε1/ε2_at_633_nm": 0.4, "colour_CIELAB": {"L*": 83, "a*": 0, "b*": 8, "C*": 8}, "sunlight_absorbed_by_an_opaque_piece_percent": 39, "daylight_through_a_10_nm_film_percent": 27, "width_of_hyperbolic_range_eV": 0.0, "absorption_of_a_small_sphere_in_water_um2_per_um3": {"400 to 700 nm": 21, "700 to 1350 nm": 5.1}, "mean_interband_ε2_from_800_to_2500_nm": 41}, "structure": {"cell": {"a": 5.177, "c": 10.089}, "sites": [["La", "2c", 0, 0, 0.3407], ["La", "2d", "1/3", "2/3", 0.1167], ["Ag", "1a", 0, 0, 0], ["Ag", "2d", "1/3", "2/3", 0.5104], ["Ga", "2d", "1/3", "2/3", 0.7841]], "relaxed_in": "r²SCAN", "starting_structure": "a calculated one from the Alexandria database"}, "ground_state": {"method": "r²SCAN", "program": "dft", "energy_above_hull_meV_per_atom": 112, "magnetic_order": "none"}, "notes_on_the_results": {"notes": ["The free electrons' plasma energy is 2.65 eV (2.7 across c and 2.4 along c). The plasmon is given for light polarised across c, where the crystal conducts best. With the transitions between bands, the lowest plasmon lies at 11.35 eV, where that polarisation's ε₁ rises through zero and ε₂, with the free electrons' part, is 0.59.", "For light polarised across c, the ε₂ of the transitions between bands is already over 1 at 0.3 eV, the lowest energy that is looked at, so no onset is given. A clear window, in which it stays under 1 just above the plasmon, is looked for only where the plasmon lies under 5 eV.", "At 633 nm, depending on the polarisation, it reflects 62% across c and 68% along c, a contrast of 5 points by the unrounded values.", "The absorption of a small sphere of it in water has no strong, clear peak between 0.5 and 5 eV, but rises to 90 μm² per μm³ by 5 eV. The sphere's plasmon needs ε₁ near −3.5 and a small ε₂.", "From 1.44 eV to 1.74 eV, ε₁ is negative for one polarisation and positive for another, and that is the widest of several such stretches. But to count as hyperbolic it has to be larger in size than ε₂ in both, and no such range is 0.05 eV wide. Within that stretch it comes nearest at 1.52 eV, where ε is −3.2 + 23i across c and 0.76 + 30i along c."]}, "run_times": {"this_property": ["r²SCAN single point with independent-particle optics (9 atoms, 375 k-points, 177 bands, k·p interpolation between the k-points): 2.8 min on 4 vCPUs (Intel Xeon)."]}}